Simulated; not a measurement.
{"formula": "Li4UO5", "space_group": "I4/m", "property": "point defect", "of": {"defect": "Mg on Li's site"}, "method": {"name": "r²SCAN supercell at one k-point, searched from several starting structures in PBEsol, corrected for its size, and set against HSE06's band edges", "program": "VASP 6.6.1, with our DFT code for the band edges and the permittivity, and pydefect 0.10.1 for the correction"}, "notes": ["Charges from +1 to −1 were calculated, in a supercell of 80 atoms whose images lie 9.5 Å apart. There, at one mean-value k-point, away from Γ, VASP relaxed ten defect structures with PBEsol, and then, with r²SCAN, the best at each charge that the defect held. A relaxation stops, often at its first step in the second functional, once it is predicted to gain under 4 meV more in the first or 8 meV in the second, and that gain is counted. One that runs out of steps may have up to 50 meV left. The size correction (after Kumagai and Oba) uses a static permittivity of 13 to 22 by axis.", "The remaining notes are on the crystal's structure and ground state.", "Where empty 5f levels set the gap, that in r²SCAN can be far narrower than a hybrid functional's, and we haven't tested it against measurement.", "With spin–orbit coupling a gap in r²SCAN is usually too narrow, so it needn't be nearer the real one than the gap without."], "caution": "Some of these results are doubtful; see the notes after them.", "values": {"host_band_gap_eV": 4.03, "stable_charges": [1, 0], "transition_levels": [{"charges": "+1/0", "above_valence_band_eV": 2.86, "below_conduction_band_eV": 1.17}], "formation_energy_with_fermi_level_at_valence_band_top_eV": {"+1": -2.48, "0": 0.38}, "formation_energy_with_fermi_level_in_mid_gap_eV": -0.47, "growth_for_these_energies": {"favours_the_defect": "most", "chemical_potentials_from_elements_at_0_K_eV": {"Mg": -3.03, "Li": -1.67}, "in_equilibrium_with": ["solid MgO from the Materials Project", "solid Li₃UO₄ from the Materials Project"]}, "unpaired_electrons": {"+1": 0, "0": 1}, "capture_of_a_carrier": {"charge_before": 0, "captures": "hole", "zero_phonon_line_eV": 2.86, "relaxation_energy_eV": 0.45, "mean_phonon_energy_meV": 88, "huang_rhys_factor": 5.1, "classical_barrier_to_nonradiative_capture_eV": 3.21, "emission_peak_if_radiative_eV": 2.41, "emission_width_at_300_K_eV": 0.49}}, "structure": {"cell": {"a": 6.689, "c": 4.44}, "sites": [["Li", "8h", 0.1854, 0.4191, 0], ["U", "2a", 0, 0, 0], ["O", "2b", 0, 0, 0.5], ["O", "8h", 0.0868, 0.7112, 0]], "relaxed_in": "r²SCAN", "starting_structure": "a calculated one from the Materials Project"}, "ground_state": {"method": "r²SCAN", "program": "our DFT code", "energy_above_hull_meV_per_atom": 0, "magnetic_order": "none"}, "notes_on_the_results": {"notes": ["Aligned by the mean electrostatic potential, HSE06's valence-band top lies 0.79 eV below r²SCAN's, and its conduction-band bottom 0.89 eV above r²SCAN's, whose gap is 2.36 eV with the supercell's settings. These values leave out spin–orbit coupling, which narrows the ground state's gap by 0.42 eV. Unless it is said below, a deep level stays put while those edges move, so its depth changes by that edge's shift.", "At a charge of +1, it has 6 O at 2.03 to 2.20 Å, where Li had 6 O at 2.02 to 2.33 Å. At a charge of 0, with one unpaired electron and 70% of the atoms' spin on two U, it has 6 O at 2.02 to 2.18 Å, where Li had 6 O at 2.02 to 2.33 Å.", "At a charge of 0 the defect can capture a hole from the valence-band top, which frees 2.86 eV. The atoms then move, by 0.4 amu^½ Å in mass-weighted distance, and give 0.45 eV to phonons, so the emission peaks at 2.41 eV. Of that relaxation, 0.33 eV is the correction for the cell's size, mostly for the ions' polarisation beyond it. The motion and its forces are only those within the cell. By the forces that set off that motion, the phonons' mean energy is 88 meV, and so the Huang–Rhys factor is 5.1. That makes the band 0.47 eV wide at half its height in the cold, and 0.49 eV at 300 K. The two states' parabolas cross 3.2 eV up, which is the classical barrier to capture without light. Any error in HSE06's gap passes into these energies. Stiff modes rule the phonons' mean energy, so the Huang–Rhys factor is a lower bound. The hole is taken from its band's edge, though by this method it first traps itself in this crystal, by 0.39 eV, which would lower the zero-phonon line by as much. In our tests in GaN, this method's emission peaks were 0.15 to 0.9 eV too low.", "Much of the conduction-band bottom lies on U, whose 5f levels r²SCAN misplaces, so the defect's levels are less sure than usual. At a charge of −1 the extra electrons spread widely from each of the search's usual starting structures that settled in PBEsol, whose conduction band lies too low. A DX centre isn't ruled out.", "O₂ is taken as no richer than at 1000 K and 1 bar, and all else is at 0 K. With the Fermi level less than 2.48 eV above the valence-band top its energy is below zero, so it would form until it had pushed the Fermi level back.", "Only the nearest neighbours are listed, so longer bonds may be left out. HSE06 often makes so wide a gap too narrow, by a few tenths of an eV or, in the widest, by over 2 eV, so levels may lie further from one edge or both than is given, and one just inside the true gap may be missed. The edges' error also passes into the formation energies of charged states, and of those with a shallow or localised carrier.", "The remaining notes are on the crystal's structure and ground state.", "Learned potentials relaxed some other structures of this formula and put them higher, and DFT didn't calculate them, so one may still be lower."], "on_the_method": {"known_error": "Twenty donors' levels were 0.15 eV from measured ones on average, but the seven deeper than 0.1 eV were 0.4 off and the worst 1.4; formation energies were 0.5 eV off for Schottky and Frenkel pairs, nearly all in halides, and a like calculation of neutral oxygen vacancies was 0.8 eV off."}}, "run_times": {"this_property": ["Our DFT code, r²SCAN single point (10 atoms, 96 k-points): 4 s on 4 vCPUs (AMD EPYC).", "Our DFT code, HSE06 single point with band energies (10 atoms, 5×5×5 k-mesh, bands at 5 k-points): 42 s on 16 vCPUs (AMD EPYC).", "Our DFT code, r²SCAN single point with band energies (10 atoms, 7×7×7 k-mesh, bands at 4 k-points): 9 s on 4 vCPUs (AMD EPYC).", "Our DFT code, r²SCAN DFPT Γ-point phonons, permittivity and Born charges with their ground state (10 atoms, 160 k-points, 640-point k-mesh for the field's response in a reduced basis, 1,024-point k-mesh for the sum of the electric susceptibility): 1.9 min on 16 vCPUs (AMD EPYC).", "pydefect, finite-size charge corrections, 11 runs: 2 s each on 4 vCPUs (Intel Xeon), summing to 22 s.", "Its runs, timed or not, include those on the perfect crystal, and any on an element, but not those behind its hull of competing phases."]}}